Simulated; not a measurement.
{"film": "amorphous In–Ga–Zn oxide (In:Ga:Zn = 3:1:2)", "defect": "an added O₂ molecule", "method": "Plane-wave PAW DFT in our DFT code, at the one k-point (¼, ¼, ¼) and at the film's own fixed lattice. r²SCAN found the structures, with the middle of a smooth cutoff at 330 eV in the searches and then at 540 eV. HSE06, DD-PBE0 and HISS are single points at those structures, at 510 eV. DD-PBE0 has 1/ε∞ = 0.26 of exact exchange, by the film's calculated ε∞, and HISS is a double range-separated hybrid. An even number of electrons was relaxed without spin, and then tested for a lower magnetic state in r²SCAN, but not in the hybrids. \"HSE06, relaxed\" is no single point, but has each structure converged again in HSE06. At each charge DFT relaxed starting structures about the site. Where a first round of those gave a form of the wanted sort, with an even number of electrons, a learned potential proposed more. The lowest form of that sort was taken, which needn't be the lowest in the cell. Where hops were searched, it then settled, step by step, into any lower minimum that it reaches with its charge kept, either over less than 0.2 eV or, if that minimum is no hop away, by a way no higher than its lowest hop. The film wasn't annealed about it. The two added O stay bonded: as a molecule at 0, a superoxide at −1 and a peroxide at −2. Unlike other even forms, the molecule was relaxed with spin, as a triplet, and has to keep at least 1.4 of its spin of 2 on its own atoms. Two separate added O may lie lower, and so may the charge −4, as two oxide ions. The first starts lay within about 3.5 Å of the chosen O, and were followed wherever they relaxed to. No dispersion correction was added, which would lower a molecule's energy in the film. Its turning and rattling are treated as harmonic vibrations, which is crude in a wide void. A formation energy has the Fermi level at the same method's conduction edge, counts O from ½O₂ at rest, and has Kumagai and Oba's correction for a charge's images. A level (q/q′) is the Fermi level at which those charges' lowest forms tie. Unless they say otherwise, levels are counted from the same method's conduction edge in the perfect cell, with its atoms at rest, so a positive one is in the band. The valence edge is that cell's highest filled level, and a level under it means that the holes would rather be in the band. Two charges' forms may lie at different places, and what is calculated from both then includes the energy of that move. A site that has no such form, as one that traps nothing, has no value. Two sites that lead to one form count once. Each quantity is over the sites that have it in all the methods shown, if there are at least four, and a method that lacks over a fifth of its sites isn't shown. Any groups are by the metals about the defect's anion, or for a level or a filling about the O that was taken out.", "film's_making": "The film is modelled by 7 cubic, periodic and stoichiometric cells of 168 atoms, with no surface and no hydrogen of their own. A learned potential cooled each from a melt, at 10 K/ps from 1,900 to 700 K, at no pressure. 1 more of this film's cells was dropped for beginning to crystallise. r²SCAN relaxed the cells to zero pressure, though a cube keeps a shear stress of about 1 GPa, and aged them: it put a vacancy (neutral, and +2) or a proton at each O, or a hydride beside each metal atom, relaxed, undid that and relaxed again, and kept any form that was over 0.04 eV lower with no O–O or metal–metal bond. A wider search can still find lower ones. A sputtered or ALD film isn't made so, and its structure may differ.", "known_errors": {"levels": "At 30 sites of ten such defects in three compositions, r²SCAN's search was repeated with up to twice the starts and other random shakes. Of their 55 forms, 51 kept their energy within 0.05 eV. The other four differed by 0.3 to 0.5 eV (20 to 35% of r²SCAN's mean gap), two each way, so a search can miss a lower form. In cells four times as large, relaxed again in r²SCAN at the lower cutoff and with no new search, 55 formation energies moved by 0.13 eV, and 39 levels by 0.12 (root mean squares; both about 9% of that gap). Those of charged added O, of two holes and of two trapped electrons moved by up to 0.5. At the same structures, 16 r²SCAN levels differed in VASP by 0.04 eV, and 47 formation energies by 0.08 (root mean squares; 3 and 6% of that gap). From each method's conduction edge, 27 two-electron levels of added O, and of N, F or Cl in an O's place, lay on average 0.60 eV higher in r²SCAN than in the RPA with G₀W₀'s edge, and 0.42 higher in HSE06 (20 and 14% of G₀W₀'s gap). DD-PBE0's and HISS's differed from the RPA's by 2 and 4% of it (root mean squares)."}, "lab_check": {"levels": "No energy or level of this defect in an amorphous film was compared with a measurement, so those and their trends with composition are unchecked. We found no sound measured energy of a peroxide of In, Ga or Zn. In crystals, the enthalpies of making Li₂O₂, SrO₂ and BaO₂ from their metals' oxides and O₂ were compared with measured ones, at 298 K and with r²SCAN's harmonic modes. HSE06's were too high by 0.29 eV for each added O (a root mean square; 49% of their size), which misses our bar of 0.2 eV, DD-PBE0's by 49%, HISS's by 41% and r²SCAN's by 27%. HSE06's changes between metals were off by 17% of the measured changes, within our bar of 50%. HSE06's gap of amorphous InGaZnO₄ is 21% under measured ones, and DD-PBE0's and HISS's are 8 to 9% over."}, "density_g/cm³": 6.19, "sites": "7 in 7 cells, each an O that was chosen beside its cell's widest void", "of_which_had_their_hops_searched,_and_so_could_settle_lower": 6, "mean_gap_eV": {"r²SCAN": 1.11, "HSE06": 2.19, "DD-PBE0": 2.98, "HISS": 3.1, "HSE06, relaxed": 2.24}, "sites_with_a_form_from_r²SCAN's_search,_by_charge": {"0": 7, "−1": 7, "−2": 7}, "sites_with_both_even_charges,_by_the_stablest_at_the_conduction_edge": {"r²SCAN": {"−2": 6, "−1": 1}, "HSE06": {"−2": 6, "−1": 1}, "DD-PBE0": {"−2": 7}, "HISS": {"−2": 7}, "HSE06, relaxed": {"−2": 6, "−1": 1}}, "the level (0/−2) from the conduction edge, in eV": {"sites": 7, "mean": {"r²SCAN": -0.24, "HSE06": -0.44, "DD-PBE0": -0.78, "HISS": -0.91, "HSE06, relaxed": -0.47}, "standard_deviation": {"r²SCAN": 0.31, "HSE06": 0.34, "DD-PBE0": 0.34, "HISS": 0.37, "HSE06, relaxed": 0.34}, "least": {"r²SCAN": -0.81, "HSE06": -1.01, "DD-PBE0": -1.36, "HISS": -1.49, "HSE06, relaxed": -1.04}, "most": {"r²SCAN": 0.11, "HSE06": -0.03, "DD-PBE0": -0.37, "HISS": -0.42, "HSE06, relaxed": -0.06}}, "the level (0/−1) from the conduction edge, in eV": {"sites": 6, "mean": {"r²SCAN": -0.26, "HSE06": -0.46, "DD-PBE0": -0.81, "HISS": -0.93, "HSE06, relaxed": -0.49}, "standard_deviation": {"r²SCAN": 0.33, "HSE06": 0.43, "DD-PBE0": 0.44, "HISS": 0.53, "HSE06, relaxed": 0.42}, "least": {"r²SCAN": -0.71, "HSE06": -1.08, "DD-PBE0": -1.45, "HISS": -1.75, "HSE06, relaxed": -1.11}, "most": {"r²SCAN": 0.08, "HSE06": 0.09, "DD-PBE0": -0.26, "HISS": -0.33, "HSE06, relaxed": 0.05}}, "the level (−1/−2) from the conduction edge, in eV": {"sites": 6, "mean": {"r²SCAN": -0.15, "HSE06": -0.32, "DD-PBE0": -0.66, "HISS": -0.78, "HSE06, relaxed": -0.36}, "standard_deviation": {"r²SCAN": 0.41, "HSE06": 0.39, "DD-PBE0": 0.39, "HISS": 0.43, "HSE06, relaxed": 0.4}, "least": {"r²SCAN": -0.92, "HSE06": -0.94, "DD-PBE0": -1.28, "HISS": -1.22, "HSE06, relaxed": -0.98}, "most": {"r²SCAN": 0.32, "HSE06": 0.21, "DD-PBE0": -0.12, "HISS": -0.15, "HSE06, relaxed": 0.18}}, "the correlation energy U, which is the second electron's level less the first's, in eV": {"sites": 6, "mean": {"r²SCAN": 0.11, "HSE06": 0.14, "DD-PBE0": 0.15, "HISS": 0.15, "HSE06, relaxed": 0.13}, "standard_deviation": {"r²SCAN": 0.34, "HSE06": 0.45, "DD-PBE0": 0.45, "HISS": 0.63, "HSE06, relaxed": 0.45}, "least": {"r²SCAN": -0.21, "HSE06": -0.64, "DD-PBE0": -0.63, "HISS": -0.82, "HSE06, relaxed": -0.67}, "most": {"r²SCAN": 0.6, "HSE06": 0.6, "DD-PBE0": 0.6, "HISS": 0.66, "HSE06, relaxed": 0.55}}, "the formation energy at charge 0, in eV": {"sites": 7, "mean": {"r²SCAN": 0.76, "HSE06": 1.25, "DD-PBE0": 1.24, "HISS": 1.19, "HSE06, relaxed": 1.23}, "standard_deviation": {"r²SCAN": 0.54, "HSE06": 0.65, "DD-PBE0": 0.65, "HISS": 0.68, "HSE06, relaxed": 0.64}, "least": {"r²SCAN": -0.13, "HSE06": 0.17, "DD-PBE0": 0.17, "HISS": 0.12, "HSE06, relaxed": 0.17}, "most": {"r²SCAN": 1.48, "HSE06": 2.11, "DD-PBE0": 2.11, "HISS": 2.15, "HSE06, relaxed": 2.08}}, "the formation energy at charge −1, in eV": {"sites": 6, "mean": {"r²SCAN": 0.41, "HSE06": 0.68, "DD-PBE0": 0.32, "HISS": 0.14, "HSE06, relaxed": 0.64}, "standard_deviation": {"r²SCAN": 0.32, "HSE06": 0.3, "DD-PBE0": 0.3, "HISS": 0.3, "HSE06, relaxed": 0.31}, "least": {"r²SCAN": -0.04, "HSE06": 0.26, "DD-PBE0": -0.09, "HISS": -0.2, "HSE06, relaxed": 0.22}, "most": {"r²SCAN": 0.77, "HSE06": 1.03, "DD-PBE0": 0.66, "HISS": 0.58, "HSE06, relaxed": 0.98}}, "the formation energy at charge −2, in eV": {"sites": 7, "mean": {"r²SCAN": 0.29, "HSE06": 0.38, "DD-PBE0": -0.32, "HISS": -0.63, "HSE06, relaxed": 0.29}, "standard_deviation": {"r²SCAN": 0.33, "HSE06": 0.38, "DD-PBE0": 0.38, "HISS": 0.41, "HSE06, relaxed": 0.39}, "least": {"r²SCAN": -0.15, "HSE06": -0.29, "DD-PBE0": -0.99, "HISS": -1.35, "HSE06, relaxed": -0.4}, "most": {"r²SCAN": 0.6, "HSE06": 0.73, "DD-PBE0": 0.04, "HISS": -0.13, "HSE06, relaxed": 0.67}}}